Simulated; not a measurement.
{"formula": "K2Te2O5", "space_group": "P2_1/c", "property": "dielectric response", "method": {"name": "r²SCAN perturbation theory, at 0 K", "program": "dft", "known_error": "In our tests against measurements, in r²SCAN, electronic permittivities of main-group and closed-shell compounds were typically 4% too high (65 crystals), and static ones under 20 were 4% off (85, mostly measured at room temperature)."}, "notes": ["The indices and the reflectance, at normal incidence, hold well below the gap and above the vibrations, and the polarisability is by Clausius and Mossotti's relation. A single permittivity is a mean over directions, and the single index and the reflectance follow from the mean electronic permittivity. The principal indices are listed lowest first, and the birefringence is their spread.", "Tensors have x along a and y in the plane of a and b, and a Born tensor is that of the atom at its site's listed position, with a row for each direction of the field. An element's sites are numbered in the structure's order.", "The listed frequencies are harmonic, at Γ and transverse, with each degenerate set given once. Stability away from Γ wasn't calculated.", "The values leave out spin–orbit coupling.", "The remaining notes are on the crystal's structure and ground state.", "The gap in r²SCAN is typically 20 to 30% too narrow, by our tests."], "structure": {"cell": {"a": 7.749, "b": 15.253, "c": 5.489, "beta": 94.09}, "sites": [["K", "4e", 0.1188, 0.1814, 0.2363], ["K", "4e", 0.3726, 0.0675, 0.7667], ["Te", "4e", 0.1204, 0.5627, 0.7515], ["Te", "4e", 0.4165, 0.6835, 0.1956], ["O", "4e", 0.0519, 0.146, 0.7264], ["O", "4e", 0.1439, 0.5614, 0.4169], ["O", "4e", 0.3173, 0.6358, 0.8382], ["O", "4e", 0.4335, 0.0904, 0.267], ["O", "4e", 0.4445, 0.2448, 1.0019]], "relaxed_in": "r²SCAN", "starting_structure": "a calculated one from the Materials Project"}, "values": {"static_permittivity": 13.1, "electronic_permittivity": 3.37, "ionic_permittivity": 9.68, "refractive_index": 1.84, "principal_refractive_indices": [1.761, 1.826, 1.919], "birefringence": 0.158, "reflectance_below_the_gap": 0.087, "electronic_polarisability_Å3_per_formula_unit": 17.1, "static_permittivity_tensor": [[8.24, 0, 3.35], [0, 16.3, 0], [3.35, 0, 14.7]], "electronic_permittivity_tensor": [[3.16, 0, 0.17], [0, 3.33, 0], [0.17, 0, 3.63]], "born_charges_e": [{"site": "K1", "mean": 1.24, "tensor": [[1.36, -0.01, 0.03], [0.1, 1.22, 0.01], [0.11, 0.08, 1.15]]}, {"site": "K2", "mean": 1.23, "tensor": [[1.29, 0.23, -0.04], [0.1, 1.22, 0.03], [-0.1, 0.09, 1.16]]}, {"site": "Te1", "mean": 2.94, "tensor": [[3.3, 0.43, 0.37], [0.79, 2.67, 0.85], [0.82, 0.92, 2.85]]}, {"site": "Te2", "mean": 3.95, "tensor": [[2.42, 0.13, 0.79], [1.07, 3.92, 1.19], [0.37, 0.35, 5.5]]}, {"site": "O1", "mean": -1.53, "tensor": [[-1.83, -0.79, -0.01], [-0.31, -1.58, -0.02], [0.13, 0.16, -1.17]]}, {"site": "O2", "mean": -1.85, "tensor": [[-1.43, -0.38, 0.05], [-0.46, -1.43, -0.56], [0.07, 0.08, -2.68]]}, {"site": "O3", "mean": -2.19, "tensor": [[-2.04, -1.25, -0.96], [-1.05, -2.09, -0.92], [-1.08, -1.08, -2.45]]}, {"site": "O4", "mean": -1.65, "tensor": [[-1.63, -0.63, -0.09], [-0.75, -1.99, -0.01], [-0.27, -0.38, -1.33]]}, {"site": "O5", "mean": -2.13, "tensor": [[-1.44, -0.1, -0.14], [-0.23, -1.94, 1.18], [-0.06, 1.35, -3.03]]}], "infrared_active_frequencies_cm-1": [32, 52, 63, 70, 81, 90, 91, 100, 103, 107, 113, 118, 118, 130, 137, 138, 140, 144, 144, 157, 162, 167, 169, 170, 176, 186, 197, 204, 243, 249, 290, 293, 318, 318, 323, 328, 334, 362, 365, 428, 437, 592, 594, 626, 663, 711, 717, 752, 763, 766, 778], "permittivity_that_each_adds": [0.01, 0.57, 0.47, 0.35, 0.04, 0.3, 0.07, 0.43, 0.02, 0.07, 1.84, 0.1, 0.04, 1.37, 0.06, 0.11, 0.0, 0.22, 0.01, 0.36, 0.11, 0.3, 0.09, 0.12, 0.04, 0.0, 0.15, 0.26, 0.05, 0.31, 0.0, 0.28, 0.31, 0.02, 0.04, 0.17, 0.14, 0.01, 0.05, 0.16, 0.0, 0.1, 0.11, 0.22, 0.04, 0.02, 0.08, 0.03, 0.01, 0.01, 0.01], "other_optical_frequencies_cm-1": [37, 42, 53, 55, 68, 80, 86, 86, 98, 99, 105, 110, 124, 125, 128, 132, 132, 140, 143, 144, 145, 153, 166, 167, 170, 174, 176, 187, 196, 215, 217, 250, 252, 291, 293, 313, 314, 324, 333, 356, 364, 366, 427, 438, 595, 626, 642, 676, 703, 707, 751, 757, 775, 778], "highest_polar_longitudinal_frequency_cm-1": 787}, "ground_state": {"method": "r²SCAN", "program": "dft", "energy_above_hull_meV_per_atom": 0, "magnetic_order": "none"}, "notes_on_the_results": {"notes": ["Of the 9.68 that the ions add to the mean permittivity, 1.84 comes from the vibration at 113 cm⁻¹ (kinetic energy 50% O, 30% K and 20% Te) and 1.37 from that at 130 cm⁻¹ (71% K, 17% O and 12% Te). The lowest vibration that adds 0.1 or more is at 52 cm⁻¹ (71% Te and 21% O), and adds 0.57. The polar vibrations' mean frequency, weighted by what each adds and taken over inverse squares, is 108 cm⁻¹.", "The lowest optical vibration's kinetic energy is 48% Te, 28% K and 23% O, and the highest one's 89% O and 10% Te.", "The structure's symmetry forbids piezoelectricity."]}, "run_times": {"this_property": ["r²SCAN DFPT Γ-point phonons, permittivity and Born charges with their ground state (36 atoms, 18 k-points, further k-points of its own for the field's response): 3.1 min on 16 vCPUs (AMD EPYC)."]}}